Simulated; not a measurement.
{"formula": "Sc3RhAl3Si2", "space_group": "P-62m", "property": "phonon-limited electrical resistivity", "method": {"name": "Harmonic phonons and their coupling to the electrons by linear response in r²SCAN, without spin–orbit coupling, and then the Boltzmann equation, whose result our own script scales to the converged plasma energy", "program": "dft", "known_error": "In our tests it gave 0.35 to 1.6 times the measured resistivities of 37 compounds, and typically 0.85 times."}, "notes": ["The mesh of phonons stands for a supercell 12 Å wide. The electrons' smearing of 0.4 eV, with which the phonons were calculated, can hide a weak charge-density wave. For the sums over the Fermi surface, the phonons and their coupling were interpolated onto a much denser mesh.", "The resistivity that is given without an axis is the inverse of the conductivity's mean over directions, the mean free path is a mean too, and the plasma energy a root mean square.", "In our tests on 20 superconductors, λ in r²SCAN was typically 1.5 times the value inferred from experiment."], "caution": "Some of these results are doubtful; see the notes after them.", "values": {"resistivity_300K_microohm_cm": 41, "resistivity_by_axis_300K_microohm_cm": {"a": 40, "c": 43}, "resistivity_rise_300K_percent_per_K": 0.39, "resistivity_77K_microohm_cm": 4.4, "resistivity_of_8nm_wire_along_best_of_three_axes_300K_microohm_cm": 61, "current_weighted_mean_free_path_300K_nm": 8.4, "drude_lifetime_300K_fs": 15, "electronic_thermal_conductivity_by_wiedemann_franz_300K_W_per_m_K": 18, "plasma_energy_eV": 2.8, "plasma_energy_by_axis_eV": {"a": 2.8, "c": 2.8}, "root_mean_square_fermi_speed_1e6_m_per_s": 0.41, "states_of_both_spins_at_fermi_level_per_eV_per_atom": 0.3, "electron_phonon_coupling_lambda": 0.29, "transport_electron_phonon_coupling": 0.31, "phonon_energy_below_which_half_of_the_transport_coupling_lies_meV": 23, "phonon_energy_below_which_half_of_the_resistivity_at_77K_lies_meV": 20}, "structure": {"cell": {"a": 6.592, "c": 4.057}, "sites": [["Sc", "3f", 0.4189, 0, 0], ["Rh", "1a", 0, 0, 0], ["Al", "3g", 0.7602, 0, 0.5], ["Si", "2d", "1/3", "2/3", 0.5]], "relaxed_in": "r²SCAN", "starting_structure": "a calculated one from the Open Quantum Materials Database"}, "ground_state": {"method": "r²SCAN", "program": "dft", "energy_above_hull_meV_per_atom": 0, "magnetic_order": "none"}, "notes_on_the_results": {"notes": ["In μΩ cm, the resistivity is 1207 times the transport coupling, λ_tr, over the square of the plasma energy in eV, times 0.92 for how fully 300 K excites the phonons, and times 0.94 for the rest: the current favours the states that scatter least, and the bands change within kT of the Fermi level. The rise with temperature and the value at 77 K are by Ziman's formula, which at 77 K lay 10 to 80% above the full Boltzmann equation in our tests.", "The wire is a square one along c, the best of three directions at right angles, whose walls scatter every electron diffusely. Wires in other directions may differ: in our two tests on cubic metals, they gave up to 7% more in NiAl, and about twice as much in ReO₃.", "The mean free path isn't scaled to the converged plasma energy, and its convergence with the mesh for the Fermi surface wasn't checked. With an eighth of the points on the mesh for the Fermi surface, the resistivity comes out 1% lower, and the wire's differs by 1%. The full mesh's density of states is within 3% of the converged one. The phonons' own mesh wasn't refined. At q = (0, 0, 0.5) and q = (0.5, 0, 0.5) in the reciprocal axes of the cell that is given, where a distortion would double the primitive cell, the phonons are merely interpolated, so an instability there could be missed."]}, "run_times": {"this_property": ["r²SCAN single point, 2 runs (9 atoms): 9 s (96 k-points) and 24 s (768 k-points) on 4 vCPUs (Intel Xeon).", "r²SCAN relaxation (9 atoms, 324 k-points, 2 steps): 20 s on 4 vCPUs (Intel Xeon).", "r²SCAN DFPT electron–phonon coupling with its ground state, Boltzmann resistivity and Eliashberg equations (9 atoms, 324 k-points, 12-point q-mesh, 6,144-point fine k- and q-mesh): 8.6 min on 60 vCPUs (Intel Xeon).", "Together these used 8.7 vCPU-hours."]}}